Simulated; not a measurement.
{"formula": "LaMgAg2Al2", "space_group": "P-3m1", "property": "Bader charges", "method": {"name": "r²SCAN, with Bader's analysis of the density", "program": "our DFT code", "known_error": "In our tests on over 100 crystals, our DFT code's and VASP's mean charges of an element differed by 0.01 e in the median, and by about 0.3 e at most, in perchlorates, where our DFT code's match a calculation with all the electrons."}, "notes": ["A Bader charge is not an oxidation state: in a salt it's usually smaller, and in an alloy it also counts how the atoms share the space.", "Our own script averages the atoms' charges, and gives any maximum of the density on a bond between two like atoms of a non-metal or metalloid to those atoms.", "Electrons between the atoms, as in an electride, count as an atom's unless the density has a maximum there."], "structure": {"cell": {"a": 4.507, "c": 7.361}, "sites": [["La", "1a", 0, 0, 0], ["Mg", "1b", 0, 0, 0.5], ["Ag", "2d", "1/3", "2/3", 0.3181], ["Al", "2d", "1/3", "2/3", 0.71]], "relaxed_in": "r²SCAN", "starting_structure": "a calculated one from the Alexandria database"}, "values": {"mean_charges_e": {"La": 1.46, "Mg": 1.56, "Ag": -1.9, "Al": 0.39}, "mean_basin_volumes_Å3": {"La": 25.1, "Mg": 6.3, "Ag": 30.7, "Al": 18.4}}, "ground_state": {"method": "r²SCAN", "program": "our DFT code", "energy_above_hull_meV_per_atom": 69, "magnetic_order": "none"}, "run_times": {"this_property": ["Our DFT code, r²SCAN single point with Bader charges (6 atoms, 847 k-points): 10 s on 4 vCPUs (AMD EPYC)."]}}